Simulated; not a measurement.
{"formula": "La2CoPt3Si4", "space_group": "P-4m2", "property": "Bader charges", "method": {"name": "r²SCAN, with Bader's analysis of the density", "program": "our DFT code", "known_error": "In our tests on over 100 crystals, our DFT code's and VASP's mean charges of an element differed by 0.01 e in the median, and by about 0.3 e at most, in perchlorates, where our DFT code's match a calculation with all the electrons."}, "notes": ["Sites are numbered by element in the order of the structure's list, and are given only where an element's atoms differ by 0.05 e or more.", "A Bader charge is not an oxidation state: in a salt it's usually smaller, and in an alloy it also counts how the atoms share the space.", "Our own script averages the atoms' charges, and gives any maximum of the density on a bond between two like atoms of a non-metal or metalloid to those atoms.", "Electrons between the atoms, as in an electride, count as an atom's unless the density has a maximum there.", "The values leave out spin–orbit coupling.", "The remaining notes are on the crystal's structure and ground state.", "r²SCAN can give a metal moments that are too large, or that the real one lacks, and can choose the wrong order."], "structure": {"cell": {"a": 4.243, "c": 9.922}, "sites": [["La", "2g", 0, 0.5, 0.2509], ["Co", "1a", 0, 0, 0], ["Pt", "1b", 0.5, 0.5, 0], ["Pt", "2g", 0, 0.5, 0.6225], ["Si", "1c", 0.5, 0.5, 0.5], ["Si", "1d", 0, 0, 0.5], ["Si", "2g", 0, 0.5, 0.8769]], "relaxed_in": "r²SCAN", "starting_structure": "a calculated one from the Alexandria database"}, "values": {"mean_charges_e": {"La": 1.61, "Co": -0.15, "Pt": -1.81, "Si": 0.59}, "charges_of_unlike_sites_e": {"Pt1": -1.59, "Pt2": -1.92, "Si1": 0.88, "Si2": 0.88, "Si3": 0.29}, "mean_basin_volumes_Å3": {"La": 19.9, "Co": 14.4, "Pt": 23.8, "Si": 13.2}}, "ground_state": {"method": "r²SCAN", "program": "our DFT code", "energy_above_hull_meV_per_atom": 0, "magnetic_order": "antiferromagnetic"}, "run_times": {"this_property": ["Our DFT code, r²SCAN single point with Bader charges (20 atoms, 256 k-points, spin-polarised): 1.8 min on 16 vCPUs (AMD EPYC)."]}}